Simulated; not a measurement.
{"formula": "Mg5Pd2ZnIn2", "space_group": "P4/mbm", "property": "relaxed structure and formation energy", "method": {"name": "r²SCAN", "program": "dft", "known_error": "On alloys and other crystals with few anions or none in our tests, it missed measured formation enthalpies by 0.05 eV per atom and volumes by 1.5% on average. Its competing phases and elements may have used any of our builds. Put on one zero, their energies agreed within 0.13 meV per atom in nine of ten, but about one magnetic run in fifty ended in another state."}, "notes": ["The hull is built from a list of measured and predicted phases of these elements, in the same method. Most of those were relaxed by a learned potential and then loosely by DFT, which in a few left the potential's cell as it was.", "In our tests the cohesive energies of 22 transition metals missed by 0.4 eV per atom on average, and a compound carries its elements' errors in proportion.", "The states at the Fermi level are averaged over about 0.1 eV.", "A label such as Mg1 counts that element's sites, in the structure's order.", "Our list of phases has no other structure of this formula, so none was compared."], "structure": {"cell": {"a": 9.739, "c": 4.119}, "sites": [["Mg", "2c", 0, 0.5, 0.5], ["Mg", "8j", 0.0774, 0.2031, 0.5], ["Pd", "4g", 0.379, 0.879, 0], ["Zn", "2a", 0, 0, 0], ["In", "4g", 0.173, 0.673, 0]], "relaxed_in": "r²SCAN", "before_relaxation": {"source": "a calculated one from the Alexandria database", "space_group": "P4/mbm", "cell": {"a": 10.329, "c": 3.796}, "sites": [["Mg", "2c", 0, 0.5, 0.5], ["Mg", "8j", 0.0715, 0.2007, 0.5], ["Pd", "4g", 0.3717, 0.8717, 0], ["Zn", "2a", 0, 0, 0], ["In", "4g", 0.1707, 0.6707, 0]]}}, "values": {"formation_energy_eV_per_atom": -0.303, "energy_above_hull_meV_per_atom": 105, "cohesive_energy_eV_per_atom": 2.61, "band_gap_eV": 0.0, "states_at_fermi_level_per_eV_per_atom": 0.3, "unenhanced_sommerfeld_coefficient_mJ_per_K2_per_mol_of_atoms": 0.7, "density_g_per_cm3": 5.35, "volume_Å3_per_atom": 19.53, "magnetic_order": "none", "dimensions_of_bonding": 3, "is_polar": false, "nearest_neighbours_Å": {"Mg–Pd": 2.65, "Pd–In": 2.84, "Mg–Zn": 2.95}, "neighbours": {"Mg1": "4 Pd at 2.65 Å, 4 Mg at 2.99 Å and 4 In at 3.15 Å", "Mg2": "2 Pd at 2.71 Å, 2 Zn at 2.95 Å, 4 Mg (3 at 2.99 and 1 at 3.02 Å) and 4 In (2 at 3.20 and 2 at 3.41 Å)", "Pd": "6 Mg (2 at 2.65 and 4 at 2.71 Å) and 3 In (1 at 2.84 and 2 at 2.91 Å)", "Zn": "8 Mg at 2.95 Å [distorted cube]", "In": "3 Pd (1 at 2.84 and 2 at 2.91 Å) and 10 Mg (2 at 3.15, 4 at 3.20 and 4 at 3.41 Å)"}, "shortest_distances_of_other_pairs_Å": {"Pd–Pd": 3.33, "Zn–In": 3.6, "Pd–Zn": 3.87}, "lowest_mixture_of_other_formulas": [{"formula": "Mg2PdIn", "space_group": "P4/mmm", "share_of_atoms": 0.533, "formation_energy_eV_per_atom": -0.461, "structure_is_from": "Alexandria"}, {"formula": "Mg6PdIn2", "space_group": "P-62m", "share_of_atoms": 0.214, "formation_energy_eV_per_atom": -0.283, "structure_is_from": "OQMD"}, {"formula": "Mg2PdZn3", "space_group": "R-3m", "share_of_atoms": 0.2, "formation_energy_eV_per_atom": -0.409, "structure_is_from": "Alexandria"}, {"formula": "Mg5Pd2In4", "space_group": "Pbam", "share_of_atoms": 0.052, "formation_energy_eV_per_atom": -0.38, "structure_is_from": "Alexandria"}], "energy_above_that_mixture_meV_per_atom": 105}, "notes_on_the_results": {"notes": ["DFT reaches this structure both by itself and after a learned potential has taken the relaxation's first steps. No distortion of lower symmetry was looked for, except any that an order of spins or orbitals brings, so the crystal may be unstable against one.", "The formation energy is relative to hcp Mg, fcc Pd (ferromagnetic in r²SCAN, unlike the real metal; the moments lower that metal by about 10 meV per Pd atom), hcp Zn and tetragonal In.", "No lower state came from starting with parallel or opposed spins."]}, "run_times": {"relaxation_and_ground_state": ["The learned potential PET-MAD, first guess at the structure, which DFT may not use (20 atoms): 16 s on 4 vCPUs (AMD EPYC).", "r²SCAN single point, 7 runs (20 atoms): from 8 s (80 k-points, light settings) to 16 s (80 k-points, spin-polarised, light settings) on 4 vCPUs (AMD EPYC), summing to 84 s.", "r²SCAN single point, 6 runs: from 6 s (20 atoms, 80 k-points, spin-polarised, light settings) to 58 s (40 atoms, 54 k-points, spin-polarised, light settings) on 16 vCPUs, summing to 3.1 min.", "r²SCAN relaxation, 4 runs (20 atoms): from 6 s (63 k-points, 4 steps) to 73 s (108 k-points, 9 steps) on 16 vCPUs, summing to 1.9 min.", "r²SCAN single point with band energies (20 atoms, 108 k-points, bands at 69 k-points): 10 s on 16 vCPUs (AMD EPYC).", "Together these used 89 vCPU-minutes."]}}